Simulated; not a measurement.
{"formula": "Ti3Pt3Al2", "space_group": "P6_3/mcm", "property": "optical response and colour of a metal", "method": {"name": "r²SCAN", "program": "dft", "known_error": "In our tests on 21 metals, its reflectance near 633 nm missed the measured one by 4 percentage points in the median, but by 19 to 28 in copper, TiN and AuAl₂, and in an earlier test by 38 in VN."}, "notes": ["The spectrum is that of independent particles, without local fields or spin–orbit coupling. The free electrons' damping isn't calculated, but taken as 0.1 eV. The transitions between bands are smeared by 0.1 eV, and their lifetimes, which would smooth peaks and dips, are left out.", "A reflectance is a flat surface's at normal incidence, and the colour is that of its mirror reflection in daylight. They and ε are means over polarisations. The film is free-standing and has that mean ε, and the sunlight is AM1.5G. The sphere is far smaller than the wavelength, and a value for a range is a mean over photon energy.", "The lowest plasmon is taken as the first energy at which ε₁ rises through zero with an ε₂ under 2, or under 5 if that zero is sharp. The strongest peak of energy loss can lie far higher. Over 8 eV ε₁ often grazes zero, so the plasmon can be many eV wide, and another zero could have counted. Its energy hasn't been tested against measurement."], "values": {"unscreened_plasma_energy_of_free_electrons_eV": 2.71, "polarisation_of_plasmon_and_onset": "none, as they are those of the mean ε", "lowest_plasmon_eV": 16.62, "interband_onset_eV": null, "reflectance_percent": {"450 nm": 54, "550 nm": 54, "633 nm": 57, "650 nm": 57}, "permittivity_at_633_nm": {"ε1": -1.3, "ε2": 24}, "interband_ε2": {"0.5 eV": 36, "0.75 eV": 44, "1 eV": 44, "1.25 eV": 46, "1.5 eV": 36, "2 eV": 23, "3 eV": 14, "5 eV": 12}, "plasmonic_quality_−ε1/ε2_at_633_nm": 0.05, "colour_CIELAB": {"L*": 79, "a*": 0, "b*": 1, "C*": 1}, "sunlight_absorbed_by_an_opaque_piece_percent": 41, "daylight_through_a_10_nm_film_percent": 20, "width_of_hyperbolic_range_eV": 0.0, "absorption_of_a_small_sphere_in_water_um2_per_um3": {"400 to 700 nm": 14, "700 to 1350 nm": 3.8}, "mean_interband_ε2_from_800_to_2500_nm": 42}, "structure": {"cell": {"a": 7.595, "c": 5.059}, "sites": [["Ti", "6g", 0.2464, 0, 0.25], ["Pt", "6g", 0.6027, 0, 0.25], ["Al", "4d", "1/3", "2/3", 0]], "relaxed_in": "r²SCAN", "starting_structure": "a calculated one from the Alexandria database"}, "ground_state": {"method": "r²SCAN", "program": "dft", "energy_above_hull_meV_per_atom": 31, "magnetic_order": "none"}, "notes_on_the_results": {"notes": ["The free electrons' plasma energy is 2.71 eV (2.7 across c and 2.8 along c). The mean ε₁ first rises through zero at 0.47 eV, but with an ε₂ of 46 that is too damped to count as a plasmon. The lowest zero that is sharp, or has little loss, is the plasmon at 16.62 eV.", "Up to 8 eV, the mean ε₂ of the transitions between bands has a local peak of 48 at 0.9 eV. It is already over 1 at 0.3 eV, the lowest energy that is looked at, so no onset is given. A clear window, in which it stays under 1 just above the plasmon, is looked for only where the plasmon lies under 5 eV.", "At 633 nm, by axis, ε is −3.5 + 29i across c and 3.2 + 16i along c. Depending on the polarisation, it reflects 61% across c and 47% along c, a contrast of 14 points.", "The absorption of a small sphere of it in water has no strong, clear peak between 0.5 and 5 eV, but rises to 44 μm² per μm³ by 5 eV. The sphere's plasmon needs ε₁ near −3.5 and a small ε₂.", "From 1.80 eV to 3.29 eV, ε₁ is negative for one polarisation and positive for another, and that is the widest of several such stretches. But to count as hyperbolic it has to be larger in size than ε₂ in both, and no such range is 0.05 eV wide. Within that stretch it comes nearest at 2.48 eV, where ε is −4.8 + 20i across c and 4.7 + 20i along c."]}, "run_times": {"this_property": ["r²SCAN single point with independent-particle optics (16 atoms, 324 k-points, 233 bands, k·p interpolation between the k-points): 3.0 min on 4 vCPUs (AMD EPYC)."]}}